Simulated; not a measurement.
{"formula": "SrGeV2O8", "space_group": "C2/c", "property": "Seebeck coefficient against doping and temperature", "of": {"carriers": "holes"}, "method": {"name": "Boltzmann equation at a constant relaxation time, on HSE06's bands with spin–orbit coupling, as our own script fitted them to its levels and r²SCAN's", "program": "The DFT code and BoltzTraP2 26.3.1", "known_error": "In our only tests with gaps over 1 eV in r²SCAN, on three oxides and TiCoSb, whose gaps reach 2.2 eV, it fell short of all 14 measured coefficients, typically by a third."}, "notes": ["BoltzTraP2 interpolated the bands from 301 k-points that symmetry leaves distinct, and misses further points near the edges by about 2 meV.", "Each mass is that of one parabolic band with as many holes and the same conductivity or Seebeck coefficient.", "The values without an axis are for grains of all orientations side by side. In so low a symmetry the axes are the conductivity's principal ones, which are found anew at each doping and temperature.", "While one sign of carrier conducts, the coefficient depends on how the relaxation time changes with energy, and not on its length. The second set of values has scattering in proportion to the density of states, which in doped crystals missed measurements by more, nearly always falling short, and sometimes had the wrong sign.", "Doping only moves the Fermi level in the static crystal's bands, which is crude at 10²¹ per cm³. Phonon drag and polarons are left out, and whether the crystal can be so doped or so heated isn't calculated.", "The remaining notes are on the crystal's structure and ground state.", "In our tests on thirteen oxides of pentavalent V, the gap in r²SCAN was from 13% narrower than the measured one to 30% wider, and more often wider."], "caution": "Some of these results are doubtful; see the notes after them.", "structure": {"cell": {"a": 16.304, "b": 5.492, "c": 8.427, "beta": 119.12}, "sites": [["Sr", "4e", 0, 0.669, 0.25], ["Ge", "4c", 0.25, 0.25, 0], ["V", "8f", 0.1469, 0.2305, 0.2655], ["O", "8f", 0.0405, 0.28, 0.0954], ["O", "8f", 0.1444, 0.0536, 0.8613], ["O", "8f", 0.1686, 0.4755, 0.414], ["O", "8f", 0.2274, 0.225, 0.1954]], "relaxed_in": "r²SCAN", "starting_structure": "a guess, made by putting other elements into another crystal's structure, and relaxing or resizing it with learned potentials"}, "values": {"net_doping_per_cm3": [1e+18, 1e+19, 1e+20, 1e+21], "seebeck_coefficient_microvolt_per_K": {"300 K": [706, 508, 310, 119], "600 K": [766, 567, 369, 172], "900 K": [800, 601, 403, 205]}, "seebeck_coefficient_with_scattering_by_density_of_states_microvolt_per_K": {"300 K": [680, 482, 285, 95], "600 K": [739, 541, 342, 145], "900 K": [772, 574, 375, 177]}, "seebeck_coefficient_by_axis_microvolt_per_K": {"best conducting": {"300 K": [708, 510, 312, 122], "600 K": [765, 567, 368, 170], "900 K": [794, 596, 397, 198]}, "second": {"300 K": [696, 498, 299, 106], "600 K": [770, 571, 374, 184], "900 K": [825, 627, 429, 238]}, "third": {"300 K": [693, 495, 298, 108], "600 K": [758, 559, 361, 168], "900 K": [825, 627, 430, 242]}}, "conductivity_over_relaxation_time_1e18_per_ohm_m_s": {"300 K": [0.0072, 0.072, 0.72, 6.6], "600 K": [0.0058, 0.058, 0.58, 5.3], "900 K": [0.0046, 0.046, 0.45, 4.2]}, "conductivity_over_relaxation_time_by_axis_1e18_per_ohm_m_s": {"best conducting": {"300 K": [0.018, 0.18, 1.8, 16], "600 K": [0.014, 0.14, 1.4, 13], "900 K": [0.011, 0.11, 1.1, 10]}, "second": {"300 K": [0.0028, 0.028, 0.28, 2.4], "600 K": [0.0022, 0.022, 0.21, 1.9], "900 K": [0.0018, 0.018, 0.18, 1.7]}, "third": {"300 K": [0.0011, 0.011, 0.1, 0.88], "600 K": [0.00078, 0.0078, 0.077, 0.67], "900 K": [0.00063, 0.0063, 0.063, 0.58]}}, "fermi_level_below_the_valence_band_top_eV": {"300 K": [-0.16, -0.1, -0.04, 0.05], "600 K": [-0.36, -0.24, -0.12, 0.01], "900 K": [-0.59, -0.41, -0.23, -0.04]}, "conductivity_mass_in_electron_masses": {"300 K": [3.9, 3.9, 3.9, 4.3], "600 K": [4.8, 4.9, 4.9, 5.3], "900 K": [6.2, 6.2, 6.2, 6.7]}, "seebeck_mass_in_electron_masses": {"300 K": [5.2, 5.2, 5.1, 4.5], "600 K": [4.1, 4.1, 4.1, 3.7], "900 K": [3.6, 3.6, 3.5, 3.3]}, "highest_power_factor_over_relaxation_time_1e10_W_per_m_K2_s": {"300 K": 10, "600 K": 16, "900 K": 18}, "doping_at_that_power_factor_per_cm3": {"300 K": 5e+20, "600 K": 9e+20, "900 K": 1e+21}, "seebeck_coefficient_at_that_power_factor_microvolt_per_K": {"300 K": 174, "600 K": 185, "900 K": 205}, "gap_of_these_bands_eV": 4.73}, "ground_state": {"method": "r²SCAN", "program": "dft", "energy_above_hull_meV_per_atom": 0, "magnetic_order": "none"}, "notes_on_the_results": {"notes": ["The bands are r²SCAN's, corrected by a fit to HSE06's own levels at 36 k-points. Near the edges the fit misses a point that is left out of it by about 2 meV, on average.", "The bands have a gap of 4.73 eV, against a gap of 3.55 eV in r²SCAN with spin–orbit coupling.", "Within 0.3 eV of their top, the valence bands have maxima at the zone-boundary point k = (1, 0, 0) (one valley), at the zone-boundary point k = (0, 0, 0.5) (one valley, 0.06 eV lower), at Γ (one valley, 0.25 eV lower) and at the zone-boundary point k = (0, 0, 0.5) (one valley, 0.30 eV lower). Here k is in the reciprocal axes of the conventional cell. Valleys with a barrier of under 15 meV between them count as one.", "The highest power factor is sought among the dopings of 10¹⁷ to 10²¹ per cm³ that give the coefficient the carriers' own sign, and leave the Fermi level within 0.5 eV of the gap. At 900 K it is still rising at one of those limits."]}, "run_times": {"this_property": ["r²SCAN+SOC single point with band energies, 8 runs (24 atoms, 36 k-points): from 14 s (bands at 6 k-points) to 99 s (bands at 64 k-points) on 16 vCPUs, summing to 6.0 min.", "Gaussian-process model of a hybrid's correction to the bands, 3 runs: 2 to 3 s each on 4 vCPUs (AMD EPYC), summing to 7 s.", "HSE06+SOC single point with band energies, 3 runs (24 atoms, 12 k-points, light settings): from 90 s (bands at 12 k-points) to 2.5 min (bands at 9 k-points) on 32 vCPUs, summing to 6.3 min.", "BoltzTraP2, band interpolation and Boltzmann transport (24 atoms, 24 bands, 301 irreducible k-points): 7 s on 4 vCPUs (AMD EPYC).", "BoltzTraP2, band interpolation and search for valleys (24 atoms, 24 bands, 301 irreducible k-points): 3 s on 4 vCPUs (AMD EPYC).", "Together these used 5.0 vCPU-hours."]}}